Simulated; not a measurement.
{"formula": "LiMgVO4", "space_group": "Cmcm", "property": "phonon spectrum", "method": {"name": "harmonic phonons by finite displacements in r²SCAN", "program": "The DFT code for the forces and phonopy 4.13 for the interpolation, with our own scripts for the force constants and sums", "known_error": "In our tests of r²SCAN on insulators without moments, the highest optical frequency at Γ, without any longitudinal shift, was typically 1.3% from the measured one (91 crystals) and the entropy at 298 K 1.2% (62), with nine in ten within about 6 and 4%, but one soft polar mode was 30% too low."}, "notes": ["The force constants are from frozen waves at 6 distinct wavevectors, on a superlattice that is at least 10 Å across.", "The LO–TO splitting is from Born charges and ε∞ found by perturbation theory with r²SCAN.", "The optical frequencies at Γ are without the shift of the longitudinal modes.", "The sums over the modes are given whether or not the crystal survives to each temperature, and leave out anharmonicity and thermal expansion.", "An instability between the calculated wavevectors could be missed, as could a weak one to a uniform strain.", "The Debye temperature is that of a Debye spectrum with the same mean frequency, and can lie far from the usual one, which rests on the sound waves.", "The dispersion's lines are in the reciprocal axes of the conventional cell, and run from Γ up to the wave that doubles the primitive cell. A point with * is interpolated, which is least sure for the lowest branches, and can make a real mode imaginary. At ζ = 0 the longitudinal modes have their shift for that direction.", "Wavevectors q are in the reciprocal axes of the conventional cell. After ≡ comes the shortest equivalent one.", "The remaining notes are on the crystal's structure and ground state.", "In a chromate or an alkali metal's vanadate, the gap in r²SCAN can be too wide, as four were by 15 to 23% in our tests."], "structure": {"cell": {"a": 5.624, "b": 8.571, "c": 6.216}, "sites": [["Li", "4c", 0, 0.3376, 0.25], ["Mg", "4a", 0, 0, 0], ["V", "4c", 0, 0.6455, 0.25], ["O", "8f", 0, 0.241, 0.5298], ["O", "8g", 0.2448, 0.5199, 0.25]], "relaxed_in": "r²SCAN", "starting_structure": "a measured one from the Crystallography Open Database"}, "values": {"has_imaginary_modes": false, "highest_frequency_cm-1": 985, "optical_frequencies_at_gamma_cm-1": [116, 158, 193, 202, 210, 210, 215, 231, 234, 246, 256, 270, 318, 318, 327, 338, 348, 359, 373, 381, 387, 395, 397, 405, 418, 419, 441, 489, 497, 504, 517, 732, 758, 796, 797, 862, 896, 914, 919], "highest_longitudinal_frequency_at_gamma_cm-1": 985, "frequencies_at_zone_boundary_cm-1": {"q = (0, 0, 1/2)": [98, 98, 117, 117, 164, 164, 192, 192, 228, 228, 255, 255, 287, 287, 291, 291, 301, 301, 355, 355, 357, 357, 380, 380, 389, 389, 406, 406, 418, 418, 486, 486, 554, 554, 745, 745, 794, 794, 896, 896, 965, 965], "q = (1/2, 1/2, 0)": [114, 115, 138, 152, 171, 193, 194, 204, 219, 229, 249, 258, 262, 280, 280, 280, 294, 294, 315, 346, 353, 370, 374, 376, 391, 406, 421, 422, 447, 452, 471, 509, 512, 522, 768, 785, 802, 854, 886, 887, 915, 937], "q = (1, 0, 0) ≡ (0, 1, 0)": [119, 127, 148, 149, 168, 183, 187, 190, 193, 200, 223, 229, 240, 251, 254, 285, 298, 311, 315, 331, 338, 360, 367, 384, 407, 411, 418, 431, 466, 480, 502, 505, 508, 512, 749, 777, 839, 851, 872, 902, 914, 963], "q = (1, 0, 1/2) ≡ (0, 1, 1/2)": [127, 127, 157, 157, 192, 192, 198, 198, 218, 218, 240, 240, 248, 248, 273, 273, 291, 291, 327, 327, 342, 342, 400, 400, 402, 402, 416, 416, 429, 429, 492, 492, 527, 527, 763, 763, 842, 842, 912, 912, 927, 927], "q = (1/2, 1/2, 1/2)": [139, 139, 171, 171, 196, 196, 213, 213, 222, 222, 245, 245, 276, 276, 280, 280, 302, 302, 331, 331, 367, 367, 374, 374, 391, 391, 401, 401, 422, 422, 487, 487, 531, 531, 774, 774, 826, 826, 898, 898, 930, 930]}, "dispersion_cm-1": {"(ζ, 0, 0)": {"ζ = 0": [0, 0, 0, 116, 158, 202, 210, 210, 215, 223, 234, 236, 246, 256, 270, 318, 327, 335, 348, 359, 373, 381, 387, 395, 397, 405, 418, 419, 429, 441, 489, 497, 504, 517, 732, 796, 797, 862, 889, 897, 914, 919], "ζ = 1/2*": [101, 109, 128, 177, 178, 184, 194, 214, 216, 222, 232, 257, 259, 276, 278, 288, 300, 314, 326, 333, 348, 369, 376, 390, 399, 399, 409, 410, 447, 454, 481, 509, 511, 512, 772, 794, 800, 863, 881, 892, 906, 931], "ζ = 1": [119, 127, 148, 149, 168, 183, 187, 190, 193, 200, 223, 229, 240, 251, 254, 285, 298, 311, 315, 331, 338, 360, 367, 384, 407, 411, 418, 431, 466, 480, 502, 505, 508, 512, 749, 777, 839, 851, 872, 902, 914, 963]}, "(0, ζ, 0)": {"ζ = 0": [0, 0, 0, 116, 158, 193, 202, 210, 210, 215, 231, 234, 246, 256, 270, 318, 318, 338, 348, 359, 367, 373, 381, 395, 397, 405, 406, 418, 419, 456, 497, 504, 517, 545, 732, 758, 796, 842, 862, 897, 914, 985], "ζ = 1/2*": [75, 82, 121, 135, 163, 179, 195, 202, 203, 211, 218, 234, 235, 247, 285, 304, 306, 319, 326, 348, 355, 355, 387, 389, 396, 402, 419, 432, 447, 459, 494, 505, 517, 528, 740, 769, 820, 846, 867, 904, 908, 975], "ζ = 1": [119, 127, 148, 149, 168, 183, 187, 190, 193, 200, 223, 229, 240, 251, 254, 285, 298, 311, 315, 331, 338, 360, 367, 384, 407, 411, 418, 431, 466, 480, 502, 505, 508, 512, 749, 777, 839, 851, 872, 902, 914, 963]}, "(0, 0, ζ)": {"ζ = 0": [0, 0, 0, 116, 158, 193, 202, 210, 210, 221, 231, 234, 246, 260, 270, 318, 318, 327, 338, 348, 373, 381, 386, 387, 395, 397, 412, 418, 419, 441, 489, 497, 517, 556, 732, 758, 796, 797, 897, 914, 919, 984], "ζ = 1/4*": [50, 59, 98, 139, 149, 171, 193, 193, 224, 230, 235, 258, 264, 270, 276, 304, 311, 321, 335, 346, 378, 380, 381, 383, 387, 398, 406, 410, 417, 436, 479, 492, 536, 559, 736, 754, 794, 796, 896, 900, 942, 979], "ζ = 1/2": [98, 98, 117, 117, 164, 164, 192, 192, 228, 228, 255, 255, 287, 287, 291, 291, 301, 301, 355, 355, 357, 357, 380, 380, 389, 389, 406, 406, 418, 418, 486, 486, 554, 554, 745, 745, 794, 794, 896, 896, 965, 965]}}, "density_of_states": {"bin_width_cm-1": 50, "percent_of_modes": [0, 1, 6, 10, 13, 9, 9, 12, 10, 5, 6, 0, 0, 0, 1, 5, 4, 3, 6, 1]}, "mean_frequency_cm-1": 415, "mean_frequency_by_element_cm-1": {"Li": 373, "Mg": 299, "V": 425, "O": 452}, "debye_temperature_of_the_mean_frequency_K": 796, "widest_gap_cm-1": 173, "branch_groups": [{"branches": 34, "range_cm-1": [0, 559], "kinetic_energy_percent": {"O": 53, "Li": 17, "Mg": 18, "V": 12}}, {"branches": 8, "range_cm-1": [732, 985], "kinetic_energy_percent": {"O": 75, "V": 24}}], "zero_point_energy_meV_per_atom": 77.2, "vibrational_free_energy_meV_per_atom": {"50 K": 77, "100 K": 76, "200 K": 70, "298 K": 57, "600 K": -18, "1000 K": -171}, "vibrational_entropy_J_per_K_mol_atoms": {"50 K": 0.5, "100 K": 2.8, "200 K": 9.7, "298 K": 16.1, "600 K": 30.4, "1000 K": 42.4}, "isochoric_heat_capacity_J_per_K_mol_atoms": {"50 K": 1.4, "100 K": 6.1, "200 K": 13.8, "298 K": 17.9, "600 K": 22.6, "1000 K": 24.0}, "isochoric_specific_heat_at_298_K_J_per_g_K": 0.858, "mean_on_site_force_constant_N_per_m": {"Li": 65, "Mg": 142, "V": 828, "O": 253}, "rms_displacement_along_one_axis_at_298_K_Å": {"Li": 0.124, "Mg": 0.077, "V": 0.065, "O": 0.084}, "rms_displacement_along_one_axis_at_0_K_Å": {"Li": 0.089, "Mg": 0.052, "V": 0.037, "O": 0.057}, "rms_displacement_by_axis_at_298_K_Å": {"Li": {"a": 0.16, "b": 0.104, "c": 0.1}, "Mg": {"a": 0.081, "b": 0.077, "c": 0.074}, "V": {"a": 0.063, "b": 0.063, "c": 0.069}, "O": {"a": 0.087, "b": 0.082, "c": 0.083}}}, "ground_state": {"method": "r²SCAN", "program": "dft", "energy_above_hull_meV_per_atom": 0, "magnetic_order": "none"}, "notes_on_the_results": {"notes": ["The zone's boundary is listed only where a wave doubles the cell. The softest mode there has 42% of its kinetic energy on O, 35% on V and 14% on Mg, and moves the atoms mostly along a. Li moves furthest."]}, "run_times": {"this_property": ["r²SCAN single point, 64 runs: from 11 s (14 atoms, 64 k-points) to 41 s (28 atoms, 32 k-points) on 4 vCPUs (AMD EPYC), summing to 28 min.", "r²SCAN DFPT permittivity and Born charges with their ground state (14 atoms, 60 k-points, further k-points of its own for the field's response): 7 s on 16 vCPUs (AMD EPYC).", "phonopy, phonon spectrum and thermal properties from given force constants (14 atoms): 4 s on 4 vCPUs (AMD EPYC).", "phonopy, phonon density of states from given force constants (14 atoms): 2 s on 4 vCPUs (AMD EPYC).", "phonopy, phonon dispersion from given force constants (14 atoms): 2 s on 4 vCPUs (AMD EPYC).", "Together these used 1.9 vCPU-hours."]}}